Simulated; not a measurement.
{"formula": "ZnCr2GeO6", "space_group": "R3", "property": "spontaneous polarisation and its reversal", "method": {"name": "r²SCAN+U (U = 1 eV on Cr), by the Berry phase along a path from a relaxed non-polar structure, at 0 K", "program": "The DFT code, with our own scripts for that structure, the path, the branch and the barrier", "known_error": "In our tests on 22 ferroelectric phases, the polarisation at 0 K was typically 28% from the one measured at finite temperature and usually too high, by half or more in all five with barriers under 5 meV per atom. At worst it was 6.6 times the measured one in SrBi₂Ta₂O₉ and 3.5 times in Sn₂P₂S₆, or 1.9 and 2.3 times other published values, which we took up only after seeing those misses. No measurement tests the barrier or the field."}, "notes": ["The polarisation by this route is the change from the reference, a non-polar structure halfway to the reversed crystal, on the one branch that the Berry phase follows over 6 points of a path from there to the crystal, which are interpolated and not relaxed. It is the charge that this route carries, and one that moves other atoms, or turns whole molecules, can give another size or the opposite sign.", "The reference was relaxed with its symmetry held, and is given with its own axes, origin and order of sites.", "The shifts of the crystal's sites run from the reference to the crystal, and are measured from the mean of the O atoms.", "The reference is the top of the path. Another route could be easier.", "The ideal field comes from the path's steepest slope of the energy against the polarisation, with the whole crystal turning over at once. Real crystals switch at far lower fields, by moving the walls between domains, if they don't break down first.", "Of five far references that were found, DFT was given only the two that a learned potential, PET-OMat, chose after relaxing each itself. No value here is the potential's.", "References were sought only in the crystal's primitive cell. An antipolar order that needs a larger cell wasn't tried, and could lie far lower, even below the crystal.", "The remaining notes are on the crystal's structure and ground state.", "In our tests on oxides, the gap in r²SCAN with a U missed measured ones by 0.5 eV on average, and was about as often too wide as too narrow.", "r²SCAN+U can choose the wrong magnetic order, or give one to a crystal that really has none."], "caution": "Some of these results are doubtful; see the notes after them.", "values": {"spontaneous_polarisation_μC_per_cm2": null, "switching_barrier_upper_bound_meV_per_atom": 155, "polar_well_depth_upper_bound_meV_per_atom": 116, "ideal_switching_field_upper_bound_MV_per_cm": 43.2, "polarisation_by_this_route_μC_per_cm2": 90.3, "its_components_along_the_axes_μC_per_cm2": {"c": 90.3}, "quanta_between_branches_μC_per_cm2": {"c": 221}, "shifts_along_the_polarisation_Å": {"Zn": 0.62, "Cr1": 0.07, "Cr2": 0.28, "Ge": 0.88, "O1": 0.05, "O2": -0.05}, "reference_band_gap_eV": 1.94, "reference_energy_above_the_crystal_meV_per_atom": 155, "reference_structure": {"space_group": "R32", "cell": {"a": 5.095, "c": 13.547}, "sites": [["Zn", "3a", 0, 0, 0], ["Cr", "6c", 0, 0, 0.255], ["Ge", "3b", 0, 0, 0.5], ["O", "9d", 0.6304, 0, 0], ["O", "9e", 0.342, 0, 0.5]]}}, "structure": {"cell": {"a": 5.007, "c": 13.548}, "sites": [["Zn", "3a", 0, 0, 0], ["Cr", "3a", 0, 0, 0.2141], ["Cr", "3a", 0, 0, 0.7197], ["Ge", "3a", 0, 0, 0.519], ["O", "9b", 0.0085, 0.3534, 0.791], ["O", "9b", 0.0512, 0.6827, 0.2836]], "relaxed_in": "r²SCAN+U (U = 1 eV on Cr)", "starting_structure": "a calculated one from the Alexandria database"}, "ground_state": {"method": "r²SCAN+U", "program": "dft", "energy_above_hull_meV_per_atom": 66, "magnetic_order": "ferromagnetic"}, "notes_on_the_results": {"notes": ["The polarisation is given as this route's and not as the crystal's, since another route gives a different one, and might be the easier if the paths were relaxed.", "The path has a gap at every point that was calculated.", "Another reference, in space group R-3, lies 116 meV per atom above the crystal, so the polar well is at most that deep. Its unrelaxed path's barrier is 479 meV per atom. By that route the polarisation would be 131 μC/cm² along −c, since other atoms end in other places, and so more or less charge is carried across the crystal.", "The search went on to far references, which take a large shear, or a shift of over 1.2 Å for some atom or 0.56 Å as a root mean square. Their paths' values are printed only for comparison, since a real crystal may well not switch by so long a route.", "A far one, in space group P-1, lies 427 meV per atom above the crystal. Its unrelaxed path's barrier is 467 meV per atom, and it carries 20.4 μC/cm².", "A far one, in space group P-1, lies 368 meV per atom above the crystal. Its unrelaxed path's barrier is 491 meV per atom, and it carries 90.3 μC/cm²."]}, "run_times": {"this_property": ["r²SCAN+U relaxation (10 atoms, 108 k-points, spin-polarised, 7 steps): 19 s on 4 vCPUs (AMD EPYC).", "r²SCAN+U relaxation, 5 runs (10 atoms, spin-polarised): from 11 s (98 k-points, 11 steps) to 21 s (108 k-points, 11 steps) on 16 vCPUs (AMD EPYC), summing to 74 s.", "r²SCAN+U single point (10 atoms, 432 k-points, spin-polarised): 18 s on 4 vCPUs (AMD EPYC).", "r²SCAN+U single point, 3 runs (10 atoms, spin-polarised): from 8 s (432 k-points) to 20 s (384 k-points) on 16 vCPUs (AMD EPYC), summing to 46 s.", "r²SCAN+U single point with band energies, 8 runs (10 atoms, spin-polarised): from 8 s (432 k-points, bands at 33 k-points) to 37 s (384 k-points, bands at 601 k-points) on 16 vCPUs (AMD EPYC), summing to 2.3 min.", "r²SCAN+U single point with band energies (10 atoms, 432 k-points, bands at 16 k-points, spin-polarised): 24 s on 4 vCPUs (AMD EPYC).", "r²SCAN+U single point with Berry-phase polarisation, 18 runs (10 atoms, spin-polarised): from 11 s (5×5×5 k-mesh) to 35 s (7×7×7 k-mesh) on 4 vCPUs (AMD EPYC), summing to 6.0 min.", "r²SCAN+U single point with Berry-phase polarisation, 27 runs (10 atoms, 7×7×7 k-mesh, spin-polarised): 15 to 29 s each on 16 vCPUs (AMD EPYC), summing to 9.9 min.", "The learned potential PET-OMat, screening of polarisation-switching paths (10 atoms, 5 paths): 19 s on 4 vCPUs (Intel Xeon).", "Together these used 4.3 vCPU-hours."]}}